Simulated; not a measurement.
{"formula": "Y2NiPt", "space_group": "Amm2", "property": "electric field gradients and quadrupole couplings", "method": {"name": "r²SCAN", "program": "our DFT code", "known_error": "These runs use's own PAW data, which differ from the ground state's."}, "notes": ["The gradients are for atoms at rest. Vzz is the tensor's principal value of largest size. A coupling is the size of eQVzz/h, for the isotope's tabulated quadrupole moment Q (Stone, IAEA, INDC(NDS)-0833, 2021). A site's number counts its element's sites in the structure's order.", "Spin–orbit coupling is left out, which can move the gradients at and beside Pt. In our tests it moved some heavy elements' by next to nothing, and Bi's in Bi₂Se₃ by over half.", "We haven't compared a gradient at Pt with measurement, so the known error doesn't cover it."], "caution": "Some of these results are doubtful; see the notes after them.", "structure": {"cell": {"a": 4.254, "b": 3.846, "c": 10.377}, "sites": [["Y", "2a", 0, 0, 0], ["Y", "2b", 0.5, 0, 0.2813], ["Ni", "2a", 0, 0, 0.7185], ["Pt", "2b", 0.5, 0, 0.5653]], "relaxed_in": "r²SCAN", "starting_structure": "a calculated one from the Alexandria database"}, "values": {"sites": {"Y1": {"Vzz_1e21_V_per_m2": 3.7, "asymmetry": 0.43}, "Y2": {"Vzz_1e21_V_per_m2": 2.21, "asymmetry": 0.05}, "Ni": {"Vzz_1e21_V_per_m2": -2.48, "asymmetry": 0.92, "isotope": "61Ni", "quadrupole_coupling_size_MHz": 9.71, "highest_NQR_line_MHz": 5.5}, "Pt": {"Vzz_1e21_V_per_m2": 16.7, "asymmetry": 0.68, "Vzz_axis": "along b"}}}, "ground_state": {"method": "r²SCAN", "program": "our DFT code", "energy_above_hull_meV_per_atom": 0, "magnetic_order": "none"}, "notes_on_the_results": {"notes": ["By Löwdin's projections in our DFT code, Pt's d orbitals hold 9.06 electrons, and dxy + dx²−y² − (dxz + dyz)/2 − dz² is −0.04, with z along the axis of Vzz. These counts move charge from anions to cations, so they compare only between sites with like neighbours, and to about 0.03 electron. A positive imbalance makes Vzz more positive, but uneven p orbitals, which aren't counted, often outweigh it.", "The gradient at Pt is what is left of large parts that cancel.", "The gradient at Ni is less sure than the known error says. In our repeats of gradients over 0.3 × 10²¹ V/m² that passed our other checks, our DFT code's and VASP's sizes differed by over a quarter at 17 of 48 sites of Ni, against 4% of the sites of most other elements.", "At Y1, Y2 and Ni, a coarser mesh of k-points may change the gradient by up to a quarter, or by 0.04 × 10²¹ V/m² where it is small.", "Where the asymmetry is near 1, Vzz's sign and axis say little."]}, "run_times": {"this_property": ["Our DFT code, r²SCAN single point with electric field gradients (4 atoms, 12,160 k-points): 4.8 min on 4 vCPUs (Intel Xeon).", "Our DFT code, r²SCAN single point with electric field gradients on a coarser k-mesh as a check (4 atoms, 4,608 k-points): 50 s on 4 vCPUs (Intel Xeon).", "Our DFT code, r²SCAN single point (4 atoms, 2,808 k-points): 62 s on 4 vCPUs (AMD EPYC).", "Together these used 26 vCPU-minutes."]}}